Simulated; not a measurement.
{"formula": "HgTaI6", "space_group": "C2/m", "property": "effective masses", "method": {"name": "r²SCAN+rVV10 without spin–orbit coupling or phonons, as the bare bands' conductivity masses, averaged over each edge's carriers at 300 K", "program": "The DFT code and BoltzTraP2 26.3.1", "known_error": "We have no test on magnets, whose masses depend strongly on the functional."}, "notes": ["A carrier's mass is the harmonic mean over directions.", "The distance to the next band is the least at one k-point, among the states within 0.1 eV of the edge.", "Spin–orbit coupling on its heavy atoms can change the masses markedly.", "The moments are held in their order, which a real crystal may have lost at 300 K. Another order, even of nearly the same energy, can halve or double a heavy mass.", "The remaining notes are on the crystal's structure and ground state.", "Without a U, the gap in r²SCAN+rVV10 of a compound with moments on an open d shell can be several times too narrow.", "The magnetic orders were compared without spin–orbit coupling, which is strong on Ta, and can change which is lowest.", "r²SCAN+rVV10 can choose the wrong magnetic order, or give one to a crystal that really has none."], "caution": "Some of these results are doubtful; see the notes after them.", "structure": {"cell": {"a": 7.431, "b": 12.093, "c": 7.353, "beta": 111.04}, "sites": [["Hg", "2a", 0, 0, 0], ["Ta", "2d", 0, 0.5, 0.5], ["I", "4i", 0.2731, 0, 0.7205], ["I", "8j", 0.231, 0.3369, 0.738]], "relaxed_in": "r²SCAN+rVV10", "starting_structure": "a calculated one from the Alexandria database"}, "values": {"electron_mass_mₑ": 0.34, "electron_masses_by_direction_mₑ": {"along [101]": 0.12, "along b": 8.3, "along [10−1]": 16}, "electron_mass_within_layers_mₑ": 0.23, "electron_density_of_states_mass_mₑ": 2.8, "effective_density_of_conduction_states_at_300_K_per_cm3": 1.2e+20, "distance_to_the_next_conduction_band_of_its_spin_eV": 0.33, "hole_mass_mₑ": 0.34, "hole_masses_by_direction_mₑ": {"along [101]": 0.12, "along [10−1]": 6.2, "along b": 14}, "hole_mass_within_layers_mₑ": 0.23, "hole_density_of_states_mass_mₑ": 3.9, "effective_density_of_valence_states_at_300_K_per_cm3": 1.9e+20, "distance_to_the_next_valence_band_of_its_spin_eV": 0.44}, "ground_state": {"method": "r²SCAN+rVV10", "program": "dft", "energy_above_hull_meV_per_atom": 55, "magnetic_order": "antiferromagnetic"}, "notes_on_the_results": {"notes": ["The gap of these bands, 0.59 eV, is well under HSE06's, 1.20, so a light band's mass is probably too light.", "The magnetic cell is twice as large as the crystal's primitive cell. That folds the bands, so the next band can be the same one, brought from another wavevector.", "The remaining notes are on the crystal's structure and ground state.", "The ground state's band edges weren't searched for again with spin–orbit coupling, so its gap with that may be too wide."]}, "run_times": {"this_property": ["r²SCAN+rVV10 single point with band energies, 7 runs (16 atoms, 64 k-points, spin-polarised): from 20 s (bands at 2 k-points) to 2.8 min (bands at 199 k-points) on 16 vCPUs, summing to 12 min.", "BoltzTraP2, band interpolation and Boltzmann transport (16 atoms, 8 bands, 736 irreducible k-points): 12 s on 4 vCPUs (AMD EPYC).", "Together these used 3.3 vCPU-hours."]}}